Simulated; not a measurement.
{"formula": "Cu2HgSiSe2S2", "space_group": "Fmm2", "property": "piezoelectric response", "method": {"name": "r²SCAN, from the Berry phases and stresses of strained cells, the Born charges and the vibrations at Γ, at 0 K", "program": "dft", "known_error": "In our tests of r²SCAN on three crystals like wurtzite, d₃₃ was 2 to 20% from the measured one, and a soft crystal's coefficients, or those whose electrons' and atoms' parts largely cancel, can be much further off."}, "notes": ["The coefficients are the independent ones of one domain, in Voigt's notation, with x along a and y in the plane of a and b. e is for a held strain, and d for a free crystal.", "The values leave out spin–orbit coupling.", "The remaining notes are on the crystal's structure and ground state.", "r²SCAN puts Cu's and Ag's filled d levels too high, so such a compound's gap is typically 0.6 to 1.1 eV too narrow, and can close."], "values": {"largest_longitudinal_e_C_per_m2": 0.45, "largest_longitudinal_d_pC_per_N": 6.8, "largest_shear_d_pC_per_N": 19.1, "size_of_hydrostatic_d_pC_per_N": 2.9, "largest_longitudinal_g_mV_m_per_N": 47.2, "largest_thickness_coupling_k2_percent": 1.3, "largest_shear_thickness_coupling_k2_percent": 7.6, "largest_clamped_film_e31f_C_per_m2": 0.74, "largest_harvesting_figure_GPa": 4.2, "e_C_per_m2": {"e15": -0.68, "e24": 0.41, "e31": 0.22, "e32": 0.26, "e33": 0.15}, "d_pC_per_N": {"d15": -19.1, "d24": 11.8, "d31": 1.9, "d32": 1.8, "d33": -0.8}, "elastic_constants_GPa": {"C11": 108, "C12": 37.3, "C13": 61.2, "C22": 134, "C23": 58.4, "C33": 90.3, "C44": 34.6, "C55": 35.3, "C66": 17.4}}, "structure": {"cell": {"a": 7.92, "b": 7.962, "c": 10.574}, "sites": [["Cu", "8b", 0.25, 0.25, 0], ["Hg", "4a", 0, 0, 0.2376], ["Si", "4a", 0, 0, 0.7272], ["Se", "8c", 0, 0.2195, 0.8681], ["S", "8d", 0.2167, 0, 0.6043]], "relaxed_in": "r²SCAN", "starting_structure": "a calculated one from the Open Quantum Materials Database"}, "ground_state": {"method": "r²SCAN", "program": "dft", "energy_above_hull_meV_per_atom": 23, "magnetic_order": "none"}, "notes_on_the_results": {"notes": ["The longitudinal e is largest in size along (x, y, z) = (0.00, 0.78, 0.62), at +0.45 C/m². Of that, −0.69 comes from the electrons with the atoms held, and +1.14 from the atoms' shifts.", "A plate's most nearly longitudinal thickness vibration has a coupling k² of up to 1.3%, with the plate's normal along (x, y, z) = (0.00, 0.72, 0.70). Along it, the static permittivity with the cell held is 13.5, and the stiffness against stretching is 120 GPa. A shear thickness vibration's k² is up to 7.6%, with the normal along a. Its motion is along (x, y, z) = (0.00, 0.00, 1.00), with an e of 0.68 C/m² in size and a stiffness at zero field of 35.3 GPa. The static permittivity along that normal is 17.9.", "In a film that its substrate holds in the plane, the transverse coefficient e₃₁,f, which is the charge on its faces for a stretch in the plane, is up to 0.74 C/m² in size, with the film's normal along (x, y, z) = (0.73, 0.00, 0.68). With that normal, e₃₁,f is +0.74 C/m² for a stretch along (x, y, z) = (−0.68, 0.00, 0.73), against +0.37 for one across that. Of the +0.74, −0.63 comes from the electrons with the atoms held, and +1.37 from the atoms' shifts. The harvesting figure e₃₁,f²/ε is up to 4.2 GPa, with the normal along (x, y, z) = (0.72, 0.00, 0.70), where the film's relative permittivity is 14.9.", "In size, the largest longitudinal d is 6.8 pC/N, along (x, y, z) = (0.81, 0.00, 0.59). The largest voltage coefficient g of a plate with electrodes on its faces, which is d over the free crystal's permittivity, both along its normal, is 47.2 mV m/N, along (x, y, z) = (0.75, 0.00, 0.66). The largest shear coefficient of any cut is 19.1 pC/N in size, with the field along a, and the shear in a plane that contains the field. The hydrostatic coefficient, which is the polarisation that an equal pressure on all sides gives, is 2.9 pC/N in size. For a field along the polar axis, in whichever sense gives the larger result, the least of the three principal strain coefficients is −0.8 pC/N. That is no further from zero than its error of 0.8 pC/N, so its sign isn't settled."]}, "run_times": {"this_property": ["r²SCAN DFPT Γ-point phonons, permittivity and Born charges with their ground state (8 atoms, 245 k-points, further k-points of its own for the field's response): 85 s on 16 vCPUs (AMD EPYC).", "r²SCAN single point with Berry-phase polarisation (8 atoms, 8×8×8 k-mesh): 3.8 min on 4 vCPUs (Intel Xeon).", "r²SCAN single point with Berry-phase polarisation, 6 runs (8 atoms, 8×8×8 k-mesh): 22 to 48 s each on 16 vCPUs (AMD EPYC), summing to 3.6 min.", "Together these used 95 vCPU-minutes."]}}